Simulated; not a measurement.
{"material": "amorphous Ta₀.₉Si₀.₁O₂.₄₅ on SiGe", "family": "amorphous insulators on silicon, germanium and other cubic channels", "design": {"channel": "SiGe", "host": "Ta", "guest": "Si", "share": 0.1, "nitrogen": 0}, "what": "one periodic stack of amorphous Ta₀.₉Si₀.₁O₂.₄₅ and SiGe(001), with two interfaces", "formula": "Ta30Ge44O97Si47", "method": "A stack is periodic, with two abrupt interfaces on SiGe(001), and has no native oxide, interlayer, hydrogen or fixed charge. The insulator has just enough extra anions to take the electrons of the faces' cut bonds. The channel is an unstrained, ordered cell of eight atoms, and not a random alloy. The insulator was melted and quenched between the faces by the learned potential PET-MAD, with every mass set to 25 u, under restraints that keep the channel whole, its back bonds free of anions, the anions apart and the film unpolarised. Then r²SCAN relaxed it for up to about eight steps at one k-point, with the channel's inner planes held, and lined up the two sides by the potentials at their atoms. The insulator's edges are medians over 6 cells of the glass alone, which PET-MAD quenched and r²SCAN relaxed. They are from PBE0 with 1/ε∞ of exact exchange, in one snapshot of PET-MAD's zero-point and 300 K vibrations. The channel's edges are HSE06's at r²SCAN's lattice, with the valence edge raised as spin–orbit coupling raises r²SCAN's. The code is our DFT code, but for the channel's lattice and spin–orbit shift and the glass's ε∞, which are VASP's.", "check_against_measurements": {"summary": "This method failed its check, against internal photoemission from one group on 12 channels and photoemission from seven groups on silicon. Between channels, a change in the insulator's conduction edge over the channel's valence edge was 0.68 eV off (root mean square), where 0.5 was allowed and predicting no change gives 0.70. A change of insulator was 0.69 eV off for electrons, against 0.64, and 0.87 for holes, against 0.92. Without silica, both were about twice as far off as predicting no change. Against internal photoemission, the conduction edges of insulators other than silica lay 0.5 eV too low on silicon, on average, and 0.5 eV too high on germanium. Barriers for holes were 0.7 eV too high on average, and Al₂O₃'s and HfO₂'s on silicon 0.9 to 2.3 eV too high. Nine of the alloy channels weren't compared, SiGe among them. The channel's gap, which the barrier for electrons subtracts, is unchecked, as are the density, the permittivity and the bonds.", "properties": {}}, "caveats": ["The potential feels no long-range field, and it sets where the ions near the interface end up, and so the interface's dipole. Melting eight pairs again in r²SCAN moved their mean barriers by up to 0.7 eV, and the standard errors leave that out.", "A stack has a gap if r²SCAN gives it over 0.3 eV at its one k-point. The others are averaged in, and the mean is unsound if they are the majority.", "By our own rule, a cell is partly crystallised if its cations' strongest Bragg peak is over half a perfect crystal's. Glassy ones have 0.15 to 0.4 of it, and some lie between.", "The hybrid's gaps of these glasses can miss those of real films by about 2 eV either way. Silica's is 9.9 eV against a measured 8.9 (Afanas'ev and Stesmans, 2000)."], "this_stack": {"electron_barrier_ev": 0.848, "hole_barrier_ev": 4.059, "r2scan_gap_at_one_k_point_ev": 0.855}, "mean_of_all_stacks": {"electron_barrier_ev": 1.037, "hole_barrier_ev": 3.871, "percent_with_a_gap": 90.0}, "partly_crystallised": false, "strongest_bragg_peak_of_the_cations": 0.251, "mean_atom_of_the_channel_faces": {"bonds_to_insulator_anions": 2.062, "bonds_to_insulator_cations": 0.0, "bonds_along_the_face": 0.0, "share_with_under_four_bonds": 0.0}, "largest_force_left_ev_angstrom": 0.066, "quench_ps": 13.8, "structure_from_learned_potential": {"lattice_angstrom": [[11.106, 0.0, 0.0], [0.0, 11.106, 0.0], [0.0, 0.0, 32.498]], "sites_fractional": [["Si", 0.9861, 0.9912, 0.4293], ["Ge", 0.2855, 0.2644, 0.4175], ["Si", 0.9922, 0.4197, 0.4482], ["Ge", 0.2632, 0.7836, 0.4232], ["Si", 0.4865, 0.968, 0.4239], ["Ge", 0.757, 0.2682, 0.427], ["Si", 0.4735, 0.482, 0.4272], ["Ge", 0.7842, 0.7723, 0.4255], ["Si", 0.1156, 0.3758, 0.3883], ["Ge", 0.3981, 0.1179, 0.3799], ["Si", 0.1184, 0.8904, 0.3827], ["Ge", 0.3749, 0.6266, 0.3853], ["Si", 0.6194, 0.3841, 0.3849], ["Ge", 0.8772, 0.1261, 0.3858], ["Si", 0.6267, 0.8672, 0.3827], ["Ge", 0.9023, 0.6122, 0.389], ["Si", 0.0026, 0.2494, 0.343], ["Ge", 0.2503, 0.0064, 0.3407], ["Si", 0.003, 0.7505, 0.3426], ["Ge", 0.241, 0.5023, 0.3438], ["Si", 0.511, 0.2545, 0.3404], ["Ge", 0.7463, 0.0026, 0.3423], ["Si", 0.503, 0.7456, 0.3414], ["Ge", 0.7533, 0.5102, 0.3441], ["Si", 0.1223, 0.125, 0.299], ["Ge", 0.3778, 0.375, 0.299], ["Si", 0.1223, 0.625, 0.299], ["Ge", 0.3778, 0.875, 0.299], ["Si", 0.6223, 0.125, 0.299], ["Ge", 0.8778, 0.375, 0.299], ["Si", 0.6223, 0.625, 0.299], ["Ge", 0.8778, 0.875, 0.299], ["Si", 0.0027, 0.0, 0.2563], ["Ge", 0.2472, 0.25, 0.2563], ["Si", 0.0027, 0.5, 0.2563], ["Ge", 0.2472, 0.75, 0.2563], ["Si", 0.5027, 0.0, 0.2563], ["Ge", 0.7472, 0.25, 0.2563], ["Si", 0.5027, 0.5, 0.2563], ["Ge", 0.7472, 0.75, 0.2563], ["Si", 0.1223, 0.375, 0.2136], ["Ge", 0.3778, 0.125, 0.2136], ["Si", 0.1223, 0.875, 0.2136], ["Ge", 0.3778, 0.625, 0.2136], ["Si", 0.6223, 0.375, 0.2136], ["Ge", 0.8778, 0.125, 0.2136], ["Si", 0.6223, 0.875, 0.2136], ["Ge", 0.8778, 0.625, 0.2136], ["Si", 0.0027, 0.25, 0.1709], ["Ge", 0.2472, 0.0, 0.1709], ["Si", 0.0027, 0.75, 0.1709], ["Ge", 0.2472, 0.5, 0.1709], ["Si", 0.5027, 0.25, 0.1709], ["Ge", 0.7472, 0.0, 0.1709], ["Si", 0.5027, 0.75, 0.1709], ["Ge", 0.7472, 0.5, 0.1709], ["Si", 0.1223, 0.125, 0.1282], ["Ge", 0.3778, 0.375, 0.1282], ["Si", 0.1223, 0.625, 0.1282], ["Ge", 0.3778, 0.875, 0.1282], ["Si", 0.6223, 0.125, 0.1282], ["Ge", 0.8778, 0.375, 0.1282], ["Si", 0.6223, 0.625, 0.1282], ["Ge", 0.8778, 0.875, 0.1282], ["Si", 0.0009, 0.0041, 0.0863], ["Ge", 0.2454, 0.2507, 0.0831], ["Si", 0.0111, 0.4935, 0.0826], ["Ge", 0.2467, 0.7494, 0.0888], ["Si", 0.504, 0.9995, 0.0856], ["Ge", 0.7405, 0.258, 0.0873], ["Si", 0.5012, 0.5021, 0.0841], ["Ge", 0.7498, 0.7467, 0.0828], ["Si", 0.1345, 0.3566, 0.028], ["Ge", 0.3854, 0.1282, 0.0427], ["Si", 0.125, 0.8746, 0.0479], ["Ge", 0.3738, 0.6326, 0.045], ["Si", 0.6232, 0.3805, 0.0406], ["Ge", 0.878, 0.14, 0.0479], ["Si", 0.6187, 0.8734, 0.042], ["Ge", 0.892, 0.6294, 0.0398], ["Si", 0.9592, 0.2722, 0.997], ["Ge", 0.2644, 0.98, 0.0046], ["Si", 0.0329, 0.7493, 0.9992], ["Ge", 0.2297, 0.5365, 0.999], ["Si", 0.5302, 0.2289, 0.0003], ["Ge", 0.7391, 0.0252, 0.007], ["Si", 0.4676, 0.7757, 0.0021], ["Ge", 0.7693, 0.4931, 0.9968], ["O", 0.8798, 0.4211, 0.7474], ["O", 0.724, 0.5621, 0.9478], ["Ta", 0.296, 0.7949, 0.76], ["O", 0.3928, 0.0615, 0.6886], ["Ta", 0.7063, 0.8281, 0.5281], ["Ta", 0.4029, 0.5021, 0.8554], ["O", 0.988, 0.8418, 0.9635], ["O", 0.6312, 0.1304, 0.985], ["O", 0.3419, 0.6232, 0.6319], ["O", 0.3471, 0.7879, 0.7023], ["Ta", 0.264, 0.7001, 0.5885], ["Ta", 0.7439, 0.7871, 0.8196], ["O", 0.4578, 0.57, 0.7071], ["Ta", 0.1231, 0.3778, 0.8498], ["O", 0.0023, 0.0878, 0.6777], ["O", 0.6814, 0.2377, 0.6757], ["Ta", 0.9923, 0.8113, 0.7772], ["O", 0.9186, 0.7941, 0.8292], ["O", 0.228, 0.6321, 0.7425], ["Ta", 0.9064, 0.1118, 0.8459], ["O", 0.3232, 0.1655, 0.9106], ["O", 0.0366, 0.3189, 0.483], ["Ta", 0.1286, 0.1887, 0.4999], ["O", 0.9982, 0.9377, 0.6026], ["O", 0.1702, 0.0057, 0.9602], ["O", 0.1583, 0.8175, 0.7932], ["O", 0.8917, 0.8133, 0.6544], ["O", 0.567, 0.0285, 0.4586], ["O", 0.7783, 0.9769, 0.5109], ["Ta", 0.3985, 0.2505, 0.5567], ["Ta", 0.6439, 0.0874, 0.5086], ["O", 0.1454, 0.1836, 0.7476], ["O", 0.2287, 0.8569, 0.5624], ["O", 0.2416, 0.2789, 0.5364], ["O", 0.7136, 0.2101, 0.4756], ["O", 0.8183, 0.8557, 0.762], ["O", 0.4843, 0.261, 0.6075], ["O", 0.9709, 0.0351, 0.7955], ["Si", 0.6921, 0.2967, 0.8137], ["O", 0.6962, 0.3785, 0.607], ["O", 0.3826, 0.192, 0.7559], ["O", 0.7566, 0.9442, 0.8545], ["Ta", 0.4589, 0.7074, 0.6685], ["O", 0.6115, 0.8479, 0.7883], ["Ta", 0.3612, 0.5385, 0.7524], ["O", 0.394, 0.6751, 0.5466], ["O", 0.1884, 0.7432, 0.4715], ["O", 0.8182, 0.0001, 0.9578], ["O", 0.8711, 0.1899, 0.7336], ["O", 0.5901, 0.8005, 0.6976], ["O", 0.6755, 0.1704, 0.5594], ["O", 0.5189, 0.6949, 0.965], ["O", 0.7919, 0.8153, 0.5785], ["O", 0.983, 0.7427, 0.5392], ["O", 0.7034, 0.6968, 0.867], ["O", 0.6684, 0.8397, 0.9277], ["Ta", 0.7095, 0.9995, 0.9067], ["Ta", 0.0098, 0.0874, 0.7387], ["O", 0.4474, 0.4719, 0.8012], ["O", 0.4142, 0.8377, 0.625], ["O", 0.9933, 0.1733, 0.9615], ["Ta", 0.2978, 0.3124, 0.9405], ["O", 0.8511, 0.3939, 0.4419], ["Si", 0.2598, 0.2631, 0.7649], ["O", 0.4949, 0.6083, 0.8875], ["O", 0.7709, 0.4161, 0.8231], ["O", 0.7219, 0.752, 0.4756], ["O", 0.329, 0.0912, 0.5858], ["O", 0.0133, 0.5425, 0.4762], ["Ta", 0.5079, 0.5694, 0.5273], ["O", 0.0385, 0.9209, 0.7312], ["O", 0.7753, 0.9829, 0.6964], ["Ta", 0.3968, 0.0059, 0.6341], ["O", 0.8637, 0.3709, 0.9796], ["O", 0.3004, 0.4846, 0.9531], ["O", 0.5586, 0.0514, 0.6268], ["O", 0.9785, 0.651, 0.7639], ["Ta", 0.6667, 0.9036, 0.7344], ["O", 0.2391, 0.522, 0.85], ["O", 0.4658, 0.4162, 0.5456], ["O", 0.3774, 0.3797, 0.4415], ["O", 0.1071, 0.7119, 0.6122], ["O", 0.5578, 0.0637, 0.901], ["O", 0.2158, 0.9856, 0.6403], ["O", 0.1533, 0.3505, 0.9044], ["O", 0.4766, 0.164, 0.5183], ["O", 0.5816, 0.2736, 0.8438], ["O", 0.3711, 0.8728, 0.9847], ["Ta", 0.4562, 0.1757, 0.8718], ["O", 0.4007, 0.3594, 0.8838], ["O", 0.4038, 0.6941, 0.7857], ["O", 0.1849, 0.591, 0.5484], ["O", 0.7818, 0.1808, 0.8139], ["O", 0.0019, 0.009, 0.8883], ["O", 0.3783, 0.8831, 0.4416], ["Ta", 0.6486, 0.1992, 0.6161], ["O", 0.2767, 0.3918, 0.7424], ["Ta", 0.0078, 0.0082, 0.9446], ["Ta", 0.6281, 0.6743, 0.9197], ["O", 0.9003, 0.8788, 0.4412], ["O", 0.6453, 0.6446, 0.5444], ["O", 0.3536, 0.9557, 0.7599], ["O", 0.4638, 0.2921, 0.962], ["O", 0.2193, 0.2748, 0.9892], ["O", 0.5714, 0.92, 0.5341], ["O", 0.0059, 0.4869, 0.8308], ["O", 0.2537, 0.1755, 0.4624], ["O", 0.7532, 0.636, 0.7905], ["Ta", 0.7596, 0.3119, 0.7198], ["O", 0.128, 0.6521, 0.981], ["O", 0.517, 0.552, 0.4695], ["O", 0.7507, 0.463, 0.6857], ["O", 0.7993, 0.0985, 0.6213], ["O", 0.3999, 0.0923, 0.8316], ["O", 0.2282, 0.2957, 0.8127], ["Ta", 0.9352, 0.7505, 0.6033], ["O", 0.6527, 0.3105, 0.7638], ["O", 0.0078, 0.2435, 0.8465], ["O", 0.0954, 0.1043, 0.5498], ["O", 0.8658, 0.594, 0.6122], ["O", 0.5695, 0.0434, 0.7405], ["O", 0.5928, 0.6229, 0.637], ["Si", 0.4247, 0.0642, 0.7376], ["Ta", 0.8862, 0.9928, 0.6525], ["Ta", 0.1557, 0.9886, 0.5873], ["O", 0.8045, 0.1388, 0.8936], ["Ta", 0.8786, 0.5216, 0.7918], ["O", 0.0418, 0.0638, 0.4684], ["Ta", 0.09, 0.6594, 0.5077], ["Ta", 0.7242, 0.5206, 0.6336]]}, "structure_after_r2scan": {"lattice_angstrom": [[11.106, 0.0, 0.0], [0.0, 11.106, 0.0], [0.0, 0.0, 32.498]], "sites_fractional": [["Si", 0.9883, 0.9815, 0.427], ["Ge", 0.2861, 0.2559, 0.417], ["Si", 0.9968, 0.3961, 0.4495], ["Ge", 0.2663, 0.7758, 0.4218], ["Si", 0.488, 0.9595, 0.4224], ["Ge", 0.7574, 0.2586, 0.4265], ["Si", 0.4741, 0.4736, 0.4252], ["Ge", 0.7891, 0.7617, 0.4227], ["Si", 0.1153, 0.364, 0.3891], ["Ge", 0.4, 0.1128, 0.3796], ["Si", 0.1213, 0.8816, 0.382], ["Ge", 0.3767, 0.6215, 0.3844], ["Si", 0.6224, 0.377, 0.3847], ["Ge", 0.8766, 0.1192, 0.3855], ["Si", 0.6291, 0.8589, 0.3823], ["Ge", 0.9094, 0.6039, 0.3879], ["Si", 0.9998, 0.2456, 0.3424], ["Ge", 0.2495, 0.0033, 0.3404], ["Si", 0.0004, 0.748, 0.3417], ["Ge", 0.2385, 0.4971, 0.344], ["Si", 0.5098, 0.2524, 0.3399], ["Ge", 0.7441, 0.9984, 0.3416], ["Si", 0.5019, 0.7438, 0.3404], ["Ge", 0.7536, 0.508, 0.3437], ["Si", 0.1223, 0.125, 0.299], ["Ge", 0.3778, 0.375, 0.299], ["Si", 0.1223, 0.625, 0.299], ["Ge", 0.3778, 0.875, 0.299], ["Si", 0.6223, 0.125, 0.299], ["Ge", 0.8778, 0.375, 0.299], ["Si", 0.6223, 0.625, 0.299], ["Ge", 0.8778, 0.875, 0.299], ["Si", 0.0027, 0.0, 0.2563], ["Ge", 0.2472, 0.25, 0.2563], ["Si", 0.0027, 0.5, 0.2563], ["Ge", 0.2472, 0.75, 0.2563], ["Si", 0.5027, 0.0, 0.2563], ["Ge", 0.7472, 0.25, 0.2563], ["Si", 0.5027, 0.5, 0.2563], ["Ge", 0.7472, 0.75, 0.2563], ["Si", 0.1223, 0.375, 0.2136], ["Ge", 0.3778, 0.125, 0.2136], ["Si", 0.1223, 0.875, 0.2136], ["Ge", 0.3778, 0.625, 0.2136], ["Si", 0.6223, 0.375, 0.2136], ["Ge", 0.8778, 0.125, 0.2136], ["Si", 0.6223, 0.875, 0.2136], ["Ge", 0.8778, 0.625, 0.2136], ["Si", 0.0027, 0.25, 0.1709], ["Ge", 0.2472, 0.0, 0.1709], ["Si", 0.0027, 0.75, 0.1709], ["Ge", 0.2472, 0.5, 0.1709], ["Si", 0.5027, 0.25, 0.1709], ["Ge", 0.7472, 0.0, 0.1709], ["Si", 0.5027, 0.75, 0.1709], ["Ge", 0.7472, 0.5, 0.1709], ["Si", 0.1223, 0.125, 0.1282], ["Ge", 0.3778, 0.375, 0.1282], ["Si", 0.1223, 0.625, 0.1282], ["Ge", 0.3778, 0.875, 0.1282], ["Si", 0.6223, 0.125, 0.1282], ["Ge", 0.8778, 0.375, 0.1282], ["Si", 0.6223, 0.625, 0.1282], ["Ge", 0.8778, 0.875, 0.1282], ["Si", 0.0017, 0.0026, 0.087], ["Ge", 0.2447, 0.2514, 0.0832], ["Si", 0.0105, 0.4935, 0.0823], ["Ge", 0.2489, 0.7472, 0.0891], ["Si", 0.503, 0.9997, 0.0856], ["Ge", 0.7425, 0.256, 0.0879], ["Si", 0.501, 0.502, 0.0847], ["Ge", 0.7491, 0.7472, 0.0833], ["Si", 0.129, 0.3616, 0.0308], ["Ge", 0.3837, 0.1281, 0.0424], ["Si", 0.1257, 0.8731, 0.049], ["Ge", 0.3741, 0.6293, 0.0441], ["Si", 0.6237, 0.379, 0.0422], ["Ge", 0.8792, 0.1363, 0.0478], ["Si", 0.6182, 0.8725, 0.0417], ["Ge", 0.8892, 0.6302, 0.0399], ["Si", 0.9618, 0.2692, 0.9982], ["Ge", 0.2643, 0.9774, 0.0059], ["Si", 0.0328, 0.7483, 0.0012], ["Ge", 0.2265, 0.5341, 0.9989], ["Si", 0.531, 0.2306, 0.0018], ["Ge", 0.7362, 0.0256, 0.0077], ["Si", 0.4667, 0.7756, 0.0022], ["Ge", 0.7706, 0.4866, 0.9994], ["O", 0.8899, 0.3987, 0.7503], ["O", 0.7187, 0.5535, 0.9505], ["Ta", 0.3124, 0.7645, 0.7617], ["O", 0.4039, 0.0435, 0.6921], ["Ta", 0.7117, 0.8093, 0.526], ["Ta", 0.4122, 0.4877, 0.8525], ["O", 0.9854, 0.8428, 0.966], ["O", 0.6307, 0.1324, 0.9857], ["O", 0.3554, 0.6088, 0.6309], ["O", 0.3608, 0.7599, 0.7035], ["Ta", 0.2659, 0.6614, 0.5861], ["Ta", 0.7593, 0.7711, 0.8227], ["O", 0.4706, 0.5422, 0.7073], ["Ta", 0.1297, 0.3609, 0.849], ["O", 0.0213, 0.0573, 0.6775], ["O", 0.6995, 0.2191, 0.6746], ["Ta", 0.0062, 0.7829, 0.7784], ["O", 0.9343, 0.774, 0.8308], ["O", 0.2435, 0.6041, 0.7432], ["Ta", 0.9124, 0.0946, 0.8456], ["O", 0.3293, 0.1596, 0.9133], ["O", 0.0443, 0.3006, 0.4855], ["Ta", 0.1384, 0.1674, 0.4997], ["O", 0.0191, 0.9132, 0.6039], ["O", 0.1704, 0.0044, 0.9611], ["O", 0.1734, 0.7902, 0.7938], ["O", 0.8968, 0.7889, 0.6519], ["O", 0.569, 0.0144, 0.4584], ["O", 0.7832, 0.9596, 0.5091], ["Ta", 0.4079, 0.2314, 0.5582], ["Ta", 0.65, 0.0699, 0.5072], ["O", 0.1642, 0.1516, 0.747], ["O", 0.248, 0.8223, 0.5642], ["O", 0.2489, 0.2554, 0.5403], ["O", 0.7148, 0.1963, 0.4754], ["O", 0.8333, 0.8269, 0.7632], ["O", 0.4964, 0.2399, 0.6088], ["O", 0.9806, 0.0143, 0.7949], ["Si", 0.6942, 0.268, 0.811], ["O", 0.71, 0.3566, 0.6059], ["O", 0.3983, 0.1635, 0.7607], ["O", 0.7711, 0.9287, 0.8555], ["Ta", 0.4754, 0.6857, 0.6689], ["O", 0.628, 0.8314, 0.7907], ["Ta", 0.3751, 0.5059, 0.7519], ["O", 0.4011, 0.645, 0.5456], ["O", 0.1971, 0.7273, 0.4707], ["O", 0.8152, 0.0001, 0.9578], ["O", 0.8921, 0.1693, 0.7316], ["O", 0.6064, 0.7709, 0.7016], ["O", 0.6864, 0.1482, 0.5594], ["O", 0.5142, 0.6957, 0.9638], ["O", 0.805, 0.7976, 0.5754], ["O", 0.998, 0.724, 0.5381], ["O", 0.7133, 0.685, 0.8694], ["O", 0.6719, 0.83, 0.927], ["Ta", 0.7137, 0.9885, 0.907], ["Ta", 0.025, 0.0593, 0.739], ["O", 0.4635, 0.442, 0.8], ["O", 0.4578, 0.8235, 0.6313], ["O", 0.992, 0.1709, 0.9618], ["Ta", 0.303, 0.3099, 0.9426], ["O", 0.8545, 0.3775, 0.4443], ["Si", 0.2733, 0.2348, 0.7658], ["O", 0.4997, 0.5954, 0.8861], ["O", 0.7679, 0.3894, 0.8233], ["O", 0.7266, 0.7375, 0.4734], ["O", 0.3398, 0.0674, 0.5896], ["O", 0.0176, 0.5246, 0.4739], ["Ta", 0.5191, 0.5456, 0.5258], ["O", 0.0513, 0.8915, 0.7319], ["O", 0.7956, 0.9577, 0.6982], ["Ta", 0.414, 0.9853, 0.6382], ["O", 0.8651, 0.3668, 0.9806], ["O", 0.2939, 0.4822, 0.9519], ["O", 0.575, 0.0342, 0.6293], ["O", 0.9881, 0.6235, 0.7661], ["Ta", 0.6837, 0.8789, 0.7359], ["O", 0.248, 0.5025, 0.8449], ["O", 0.4785, 0.3917, 0.5446], ["O", 0.3743, 0.3756, 0.4402], ["O", 0.1127, 0.6772, 0.6108], ["O", 0.5605, 0.0477, 0.9007], ["O", 0.239, 0.9412, 0.6416], ["O", 0.1598, 0.3383, 0.903], ["O", 0.4811, 0.1404, 0.5202], ["O", 0.5805, 0.2376, 0.8388], ["O", 0.3697, 0.8718, 0.9848], ["Ta", 0.4527, 0.1561, 0.8721], ["O", 0.4121, 0.3472, 0.8815], ["O", 0.4166, 0.6629, 0.7886], ["O", 0.1895, 0.5581, 0.5448], ["O", 0.7888, 0.1561, 0.8107], ["O", 0.0065, 0.0001, 0.889], ["O", 0.377, 0.8797, 0.4407], ["Ta", 0.662, 0.1785, 0.6157], ["O", 0.2924, 0.3594, 0.7403], ["Ta", 0.0097, 0.0059, 0.9457], ["Ta", 0.626, 0.6633, 0.9209], ["O", 0.8997, 0.8722, 0.4398], ["O", 0.6535, 0.6264, 0.543], ["O", 0.3764, 0.9242, 0.762], ["O", 0.4682, 0.2964, 0.963], ["O", 0.2223, 0.2709, 0.9891], ["O", 0.5774, 0.9007, 0.5332], ["O", 0.006, 0.4703, 0.835], ["O", 0.265, 0.1662, 0.4636], ["O", 0.7623, 0.6157, 0.7944], ["Ta", 0.7783, 0.2895, 0.7193], ["O", 0.1271, 0.6523, 0.9816], ["O", 0.5222, 0.5387, 0.468], ["O", 0.7788, 0.439, 0.6839], ["O", 0.8149, 0.0765, 0.6219], ["O", 0.3829, 0.0666, 0.836], ["O", 0.2346, 0.2751, 0.8119], ["Ta", 0.9438, 0.7289, 0.6007], ["O", 0.663, 0.2863, 0.7608], ["O", 0.0134, 0.2266, 0.8445], ["O", 0.1221, 0.0628, 0.5464], ["O", 0.8767, 0.5721, 0.6086], ["O", 0.5867, 0.02, 0.7411], ["O", 0.6071, 0.5964, 0.6391], ["Si", 0.4415, 0.0382, 0.7407], ["Ta", 0.9011, 0.9682, 0.6523], ["Ta", 0.1797, 0.9589, 0.5881], ["O", 0.8068, 0.1294, 0.8909], ["Ta", 0.8807, 0.4965, 0.7954], ["O", 0.0482, 0.0523, 0.4662], ["Ta", 0.0986, 0.6379, 0.5048], ["Ta", 0.7405, 0.4971, 0.6328]]}, "definitions": "The barrier for holes is the channel's valence edge less the insulator's, and that for electrons is the insulator's conduction edge less the channel's. By our own rule, the glass's valence edge passes over one filled level for every 20 anions, which in oxides usually puts it 0.2 to 0.7 eV under the highest, and with nitrogen can put it further. Its conduction edge passes over up to as many empty levels that are spread over fewer than ten atoms.", "run_times": ["r²SCAN and HSE06 on the channel's crystal in our DFT code (8 atoms): 40 s on 16 vCPUs (AMD EPYC).", "melt, quench and vibrations of the glass with PET-MAD, 6 runs (100 atoms): 1,555 to 1,980 s each on 4 vCPUs (AMD EPYC).", "r²SCAN relaxation of the glass in our DFT code, 6 runs (100 atoms): 198 to 371 s each on 16 vCPUs (AMD EPYC, Intel Xeon).", "levels of the glass in our DFT code, once with HSE06 and twice with dielectric-dependent PBE0, 6 runs (100 atoms): 230 to 503 s each on 16 vCPUs (AMD EPYC, Intel Xeon).", "melt and quench of the insulator on the channel with PET-MAD, 10 runs (218 atoms): 597 to 1,626 s each on 16 vCPUs (AMD EPYC, Intel Xeon).", "r²SCAN relaxation of the stack in our DFT code, 10 runs (218 atoms): 167 to 745 s each on 16 vCPUs (AMD EPYC, Intel Xeon)."]}